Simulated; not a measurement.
{"formula": "La2RhGe2", "space_group": "C2/m", "property": "optical response and colour of a metal", "method": {"name": "r²SCAN", "program": "dft", "known_error": "In our tests on 21 metals, its reflectance near 633 nm missed the measured one by 4 percentage points in the median, but by 19 to 28 in copper, TiN and AuAl₂, and in an earlier test by 38 in VN."}, "notes": ["The spectrum is that of independent particles, without local fields or spin–orbit coupling. The free electrons' damping isn't calculated, but taken as 0.1 eV. The transitions between bands are smeared by 0.1 eV, and their lifetimes, which would smooth peaks and dips, are left out.", "A reflectance is a flat surface's at normal incidence, and the colour is that of its mirror reflection in daylight. They and ε are means over polarisations. The film is free-standing and has that mean ε, and the sunlight is AM1.5G. The sphere is far smaller than the wavelength, and a value for a range is a mean over photon energy.", "r²SCAN misplaces the f levels of La, so the transitions from or to them are unreliable.", "The lowest plasmon is taken as the first energy at which ε₁ rises through zero with an ε₂ under 2, or under 5 if that zero is sharp. The strongest peak of energy loss can lie far higher. Over 8 eV ε₁ often grazes zero, so the plasmon can be many eV wide, and another zero could have counted. Its energy hasn't been tested against measurement."], "caution": "The crystal's structure or ground state is in some doubt; see the notes after the results.", "values": {"unscreened_plasma_energy_of_free_electrons_eV": 2.56, "least_unscreened_plasma_energy_over_polarisations_eV": 1.78, "polarisation_of_plasmon_and_onset": "in the direction in which the crystal conducts best", "lowest_plasmon_eV": 13.82, "interband_onset_eV": null, "reflectance_percent": {"450 nm": 43, "550 nm": 44, "633 nm": 47, "650 nm": 47}, "permittivity_at_633_nm": {"ε1": 2.6, "ε2": 16}, "interband_ε2": {"0.5 eV": 38, "0.75 eV": 32, "1 eV": 24, "1.25 eV": 21, "1.5 eV": 20, "2 eV": 16, "3 eV": 12, "5 eV": 8.8}, "colour_CIELAB": {"L*": 73, "a*": 3, "b*": 2, "C*": 3}, "sunlight_absorbed_by_an_opaque_piece_percent": 50, "daylight_through_a_10_nm_film_percent": 32, "width_of_hyperbolic_range_eV": 0.0, "absorption_of_a_small_sphere_in_water_um2_per_um3": {"400 to 700 nm": 16, "700 to 1350 nm": 6.1}, "mean_interband_ε2_from_800_to_2500_nm": 26}, "structure": {"cell": {"a": 11.28, "b": 4.295, "c": 11.374, "beta": 118.09}, "sites": [["La", "4i", 0.0963, 0, 0.3899], ["La", "4i", 0.2918, 0, 0.8569], ["Rh", "4i", 0.446, 0, 0.1965], ["Ge", "4i", 0.0453, 0, 0.9182], ["Ge", "4i", 0.3863, 0, 0.3876]], "relaxed_in": "r²SCAN", "starting_structure": "a calculated one from the Alexandria database"}, "ground_state": {"method": "r²SCAN", "program": "dft", "energy_above_hull_meV_per_atom": 16, "magnetic_order": "none"}, "notes_on_the_results": {"notes": ["The free electrons' plasma energy is 2.56 eV (3.0 along b, 2.7 at 8° from c and 1.8 nearly perpendicular to the bc plane). The plasmon is given for light polarised in the direction in which the crystal conducts best. That polarisation's ε₁ first rises through zero at 0.67 eV, but with an ε₂ of 33 that is too damped to count as a plasmon. The lowest zero that is sharp, or has little loss, is the plasmon at 13.82 eV.", "For light polarised in the direction in which the crystal conducts best, the ε₂ of the transitions between bands is already over 1 at 0.3 eV, the lowest energy that is looked at, so no onset is given. A clear window, in which it stays under 1 just above the plasmon, is looked for only where the plasmon lies under 5 eV.", "At 633 nm, depending on the polarisation, the reflectance runs from 44 to 52%, a contrast of 8 points.", "The absorption of a small sphere of it in water has no strong, clear peak between 0.5 and 5 eV, but rises to 57 μm² per μm³ by 5 eV. The sphere's plasmon needs ε₁ near −3.5 and a small ε₂.", "From 0.3 eV, the lowest energy that is looked at, to 1.07 eV, ε₁ is negative for one polarisation and positive for another, and that is the widest of several such stretches. But to count as hyperbolic it has to be larger in size than ε₂ in both, and no such range is 0.05 eV wide. Within that stretch it comes nearest at 0.34 eV, where ε is −46 + 77i along b and 18 + 30i at 39° from a.", "The remaining notes are on the crystal's structure and ground state.", "Learned potentials relaxed some other structures of this formula and put them higher, and DFT didn't calculate them, so one may still be lower."]}, "run_times": {"this_property": ["r²SCAN single point with independent-particle optics (10 atoms, 288 k-points, 126 empty bands, k·p interpolation between the k-points): 49 min on 16 vCPUs (AMD EPYC)."]}}